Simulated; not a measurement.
{"formula": "Ag2ZrBr6", "space_group": "R-3", "property": "band gap", "method": {"name": "HSE06, without phonons or spin–orbit coupling, but for the values that name the coupling", "program": "dft", "known_error": "In our tests on nine compounds of Cu with an early transition metal, HSE06 was usually too wide, by 0.3 eV on average, and in two such oxides of Ag it was within 0.25."}, "notes": ["HSE06's band edges were sought on its k-mesh, at points where the ground state's bands lie at or near their edges, and where its own levels pointed to a narrower gap. So a place that symmetry doesn't fix is usually taken from those bands, and is only rough.", "Coordinates of k are in the reciprocal axes of the conventional cell."], "structure": {"cell": {"a": 6.901, "c": 18.533}, "sites": [["Ag", "6c", 0, 0, 0.3193], ["Zr", "3a", 0, 0, 0], ["Br", "18f", 0.0181, 0.3177, 0.0845]], "relaxed_in": "r²SCAN+rVV10", "starting_structure": "a calculated one, made by putting other elements into a structure from the Materials Project or the Crystallography Open Database and relaxing it with the learned potential PET-OMat"}, "values": {"band_gap_eV": 2.94, "gap_type": "indirect", "valence_top_at": "near k = (0.17, 0.11, 0.56)", "conduction_bottom_at": "zone-boundary point k = (0, 0, 1.5)", "least_direct_gap_eV": 3.03, "least_direct_gap_at": "near k = (0.06, 0, 0.67)", "band_gap_with_spin_orbit_eV": 2.92}, "ground_state": {"method": "r²SCAN+rVV10", "program": "dft", "energy_above_hull_meV_per_atom": 6, "band_gap_eV": 2.06, "magnetic_order": "none"}, "notes_on_the_results": {"notes": ["The gap with spin–orbit coupling is HSE06's, less the 0.02 eV that the coupling takes from the gap in r²SCAN on this structure."]}, "run_times": {"this_property": ["HSE06 single point with band energies (9 atoms, 50 k-points, bands at 5 k-points): 11 s on 16 vCPUs (AMD EPYC).", "r²SCAN single point, 2 runs (9 atoms): 6 s (50 k-points) and 12 s (196 k-points) on 4 vCPUs (AMD EPYC).", "r²SCAN single point with band energies, 5 runs (9 atoms, 50 k-points): from 6 s (bands at 7 k-points) to 11 s (bands at 41 k-points) on 4 vCPUs (AMD EPYC), summing to 39 s.", "r²SCAN+SOC single point with band energies (9 atoms, 50 k-points, with a search for the band edges over many further k-points): 7 s on 16 vCPUs (AMD EPYC).", "Together these used 8.6 vCPU-minutes.", "Of these, the runs added for a study of the band edges with spin–orbit coupling (methods run: r²SCAN, r²SCAN+SOC) used 5.7 vCPU-minutes.", "A calculation may also rest on runs that weren't added for it."]}}